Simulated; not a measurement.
{"formula": "Sc2Ge2O7", "space_group": "C2/m", "property": "lattice thermal conductivity", "of": {"temperature_K": 300}, "method": {"name": "harmonic phonons by finite displacements in r²SCAN", "program": "Our DFT code for the forces and phonopy 4.13 for the interpolation, with our own scripts for the force constants and sums", "known_error": "In our tests of r²SCAN, 11 of 136 crystals with a measured structure had an imaginary mode, and in 7 crystals whose lowest mode was at 20i to 73i cm⁻¹, VASP's lay within 9 cm⁻¹ of it."}, "notes": ["Wavevectors q are in the reciprocal axes of the conventional cell.", "The remaining notes are on the crystal's structure and ground state.", "The gap in r²SCAN is typically 20 to 30% too narrow, by our tests."], "caution": "Some of these results are doubtful; see the notes after them.", "structure": {"cell": {"a": 6.567, "b": 8.7, "c": 4.921, "beta": 102.69}, "sites": [["Sc", "4g", 0, 0.3094, 0], ["Ge", "4i", 0.2368, 0, 0.4037], ["O", "2c", 0, 0, 0.5], ["O", "4i", 0.4128, 0, 0.7295], ["O", "8j", 0.2382, 0.1669, 0.2045]], "relaxed_in": "r²SCAN", "starting_structure": "a calculated one from the Open Quantum Materials Database"}, "values": {"conductivity_W_per_m_K": null}, "ground_state": {"method": "r²SCAN", "program": "our DFT code", "energy_above_hull_meV_per_atom": 10, "magnetic_order": "none"}, "notes_on_the_results": {"notes": ["No conductivity was calculated, since the Boltzmann equation needs every phonon to be real.", "There are imaginary modes at 3 of the 9 wavevectors that were calculated. The lowest calculated mode is 44i cm⁻¹ at q = (1/2, 1/2, 1/2). It has 90% of its kinetic energy on O. O moves furthest. So the crystal would distort at 0 K, unless zero-point motion prevents it. Heat can make such a structure stable, which harmonic phonons can't show.", "The remaining notes are on the crystal's structure and ground state.", "The crystal lies 10 meV per atom above another structure of this formula, one from the Materials Project in space group Fd-3m."]}, "run_times": {"this_property": ["Our DFT code, r²SCAN single point, 23 runs (11 atoms, 128 k-points): 13 to 48 s each on 4 vCPUs, summing to 14 min.", "Our DFT code, r²SCAN single point, 104 runs: from 8 s (22 atoms, 64 k-points) to 55 s (44 atoms, 32 k-points) on 16 vCPUs, summing to 37 min.", "Our DFT code, r²SCAN DFPT permittivity and Born charges with their ground state (11 atoms, 80 k-points, 128-point k-mesh for the field's response in a reduced basis): 1.7 min on 16 vCPUs (AMD EPYC).", "phonopy, phonon spectrum and thermal properties from given force constants (11 atoms): 4 s on 4 vCPUs (AMD EPYC).", "phonopy, phonon density of states from given force constants (11 atoms): 3 s on 4 vCPUs (AMD EPYC).", "Together these used 11 vCPU-hours."]}}